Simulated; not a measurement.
{"formula": "MnPt6In", "space_group": "P4/mmm", "property": "magnetic ground state among collinear orders", "method": {"name": "r²SCAN", "program": "dft", "known_error": "On metals of V to Ni other than oxides and halides in our tests, it told rightly whether a magnet has a net moment or is an antiferromagnet in 82 of 96, made strong magnets' net moments 14% too large on average, and gave moments to 13 of 22 that have no magnetic order. Its competing phases and elements may have used any of our builds. Put on one zero, their energies agreed within 0.13 meV per atom in nine of ten, but about one magnetic run in fifty ended in another state."}, "notes": ["The moments are spins alone, and a site's is that within a sphere whose radius is about 0.4 of its atom's shortest bond.", "A label such as Pt1 counts that element's sites, in the structure's order.", "The values with spin–orbit coupling rest on a further run, with no atom moved and the spins started along c. All the others leave it out.", "The polarisation is averaged over about 0.1 eV.", "Moments that are too large can reverse the polarisation's sign, as they do in iron.", "In our tests r²SCAN made most magnetic metals' net moments too large, a few by over half. A weak moment can be several times too large, and even a large one may not be real."], "caution": "Some of these results are doubtful; see the notes after them.", "structure": {"cell": {"a": 3.965, "c": 7.922}, "sites": [["Mn", "1a", 0, 0, 0], ["Pt", "1c", 0.5, 0.5, 0], ["Pt", "1d", 0.5, 0.5, 0.5], ["Pt", "4i", 0, 0.5, 0.2416], ["In", "1b", 0, 0, 0.5]], "relaxed_in": "r²SCAN", "starting_structure": "a calculated one from the Alexandria database"}, "values": {"magnetic_order": "ferromagnetic", "kind_of_order_is_decided_in_this_method": true, "net_moment_μB_per_formula_unit": 4.69, "magnetisation_T": 0.44, "site_moments_μB": {"Mn": 4.06, "Pt1": 0.17, "Pt2": 0.07, "Pt3": 0.12}, "spin_polarisation_at_fermi_level_percent": 16, "with_spin_orbit": {"sizes_of_spin_moments_μB": {"Mn": 4.06, "Pt": {"from": 0.04, "to": 0.15}}, "net_spin_moment_μB_per_formula_unit": 4.53}, "without_it_on_the_same_k_points": {"sizes_of_spin_moments_μB": {"Mn": 4.07, "Pt": {"from": 0.06, "to": 0.18}}, "net_spin_moment_μB_per_formula_unit": 4.72}, "list_of_orders": [{"order": "parallel spins", "energy_meV_per_magnetic_atom": 0}, {"order": "spins opposed in none of the Mn–Mn pairs at 3.97 Å and half at 7.91 Å", "energy_meV_per_magnetic_atom": 27}, {"order": "spins opposed in none of the Mn–Mn pairs at 3.97 Å and all at 7.91 Å", "energy_meV_per_magnetic_atom": 60}, {"order": "spins opposed in half of the Mn–Mn pairs at 3.97 Å and none at 7.91 Å", "energy_meV_per_magnetic_atom": 70}, {"order": "spins opposed in all of the Mn–Mn pairs at 3.97 Å and none at 7.91 Å", "energy_meV_per_magnetic_atom": 102}]}, "ground_state": {"method": "r²SCAN", "program": "dft", "energy_above_hull_meV_per_atom": 5}, "notes_on_the_results": {"notes": ["By their coarse meshes of k-points, the list's energies can be several meV off.", "This is the lowest state found from seven collinear starts. The list's distances and energies, per Mn, are from rougher runs with fewer k-points, on the structure relaxed from parallel spins. With the two compared states relaxed and with the full k-points, the best other state of short period (spins opposed in none of the pairs at 3.97 Å and all at 7.91 Å) lies 62 meV per Mn higher. An order that turns over less often, as with two layers up and two down, or unevenly, as with one spin in four, lies closer to parallel spins, at +27 meV per Mn with the full k-points, but isn't counted as the best other state. The list leaves out further states, from +72 up."]}}